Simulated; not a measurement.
{"formula": "RbMnFeCl5", "space_group": "C2/c", "property": "magnetic ordering temperature, exchange couplings and magnons", "method": {"name": "r²SCAN+U+rVV10 (U = 1.7 eV on Mn and 2.5 eV on Fe) fit to collinear orders' energies, with a classical Monte Carlo", "program": "The DFT code and UppASD 6.0.2", "known_error": "On oxides and fluorides with a U it was mostly too low, and came within a quarter of the measured ordering temperature for 7 of 9 in our first test but only 1 of 11 in a second, where it gave 0.1 to 2 times the measured one, and it was far too high for a ferromagnetic iodide."}, "notes": ["These values belong to the calculated collinear order, which may well not be the real one, and another order would have others.", "The couplings are from the energies of collinear orders, with the relaxed crystal held. 24 runs were made, in cells of up to 32 atoms. The k-meshes have 12 to 24 points.", "The model leaves out anisotropy, which can hold a collinear order against a small gain.", "The Curie–Weiss temperature is much rougher than an ordering temperature, and can have the wrong sign where couplings compete.", "A coupling's neighbours are the number of such pairs that an atom of its first site has, on average.", "With a U the couplings and magnons may still be too strong. Classical spins order too low, which can hide that in the temperature.", "The remaining notes are on the crystal's structure and ground state.", "In our tests on five chlorides and bromides, the gap in r²SCAN with a U was up to 1.5 eV too narrow.", "r²SCAN+U+rVV10 can choose the wrong magnetic order, or give one to a crystal that really has none."], "caution": "Some of these results are doubtful; see the notes after them.", "structure": {"cell": {"a": 8.542, "b": 11.654, "c": 9.164, "beta": 110.47}, "sites": [["Rb", "4e", 0, 0.3452, 0.25], ["Mn", "4a", 0, 0, 0], ["Fe", "4e", 0, 0.6847, 0.25], ["Cl", "4e", 0, 0.0698, 0.25], ["Cl", "8f", 0.1091, 0.2008, 0.6016], ["Cl", "8f", 0.1886, 0.4269, 0.945]], "relaxed_in": "r²SCAN+U+rVV10 (U = 1.7 eV on Mn and 2.5 eV on Fe)", "starting_structure": "a calculated one from the Alexandria database"}, "values": {"neel_temperature_K": null, "mean_field_temperature_K": null, "curie_weiss_temperature_K": -112, "model_keeps_the_order": false, "magnon_bandwidth_meV": null, "mean_spins_with_what_they_induce_μB": {"Mn": 5.0, "Fe": 4.0}, "chief_couplings": [{"pair": "Mn–Fe", "distance_Å": 4.33, "neighbours": 2, "spins": "half opposed", "J_meV": -4.27}, {"pair": "Mn–Fe", "distance_Å": 4.61, "neighbours": 2, "spins": "opposed", "J_meV": -5.91}, {"pair": "Mn–Fe", "distance_Å": 7.04, "neighbours": 2, "spins": "parallel", "J_meV": -0.1}, {"pair": "Mn–Fe", "distance_Å": 7.79, "neighbours": 2, "spins": "half opposed", "J_meV": -0.22}, {"pair": "Mn–Mn", "distance_Å": 4.58, "neighbours": 2, "spins": "opposed", "J_meV": -6.31}, {"pair": "Mn–Mn", "distance_Å": 7.22, "neighbours": 2, "spins": "half opposed", "J_meV": -0.29}, {"pair": "Mn–Mn", "distance_Å": 7.71, "neighbours": 4, "spins": "half opposed", "J_meV": -0.03}, {"pair": "Mn–Mn", "distance_Å": 8.16, "neighbours": 2, "spins": "parallel", "J_meV": -0.06}, {"pair": "Fe–Fe", "distance_Å": 6.29, "neighbours": 2, "spins": "opposed", "J_meV": -0.02}, {"pair": "Fe–Fe", "distance_Å": 7.22, "neighbours": 4, "spins": "half opposed", "J_meV": -0.15}, {"pair": "Fe–Fe", "distance_Å": 7.43, "neighbours": 2, "spins": "half opposed", "J_meV": -0.02}]}, "ground_state": {"method": "r²SCAN+U+rVV10", "program": "dft", "energy_above_hull_meV_per_atom": 48, "magnetic_order": "antiferromagnetic"}, "notes_on_the_results": {"notes": ["They are fitted to E = −Σ J e·e over pairs of unit vectors, so a positive J favours parallel spins. There are 16 couplings, out to 8.5 Å, which take in those of longer bonds. Of the couplings, 5 are too small to tell from none, and taken as none. The fit has no separate term for one bond within that reach, at 8.54 Å, so its coupling is either missing or taken in by others. The fit misses the energies by 0.01 meV per spin, where those energies span 23 meV per spin.", "All of one atom's couplings add up to: Mn +24.1, Fe +11.7 meV. In such a sum each counts as positive where it favours this order. In the model, parallel spins lie 23 meV per spin above this order, with the structure held.", "Cooled in UppASD, the model ends in a spiral or canted state, 0.48 meV per spin below this order. That gain is 5.1% of the cooled state's energy. In that state the Mn–Fe pairs at 4.33 Å that are parallel in this order have a mean cosine of −0.23, and the Mn–Fe pairs at 4.33 Å that are opposed in this order have a mean cosine of −0.23.", "In a classical Monte Carlo (UppASD) the cooled state orders at 30 K, against 77 K in mean field. Since that state isn't the collinear order that was calculated, neither of its temperatures is given as a value.", "With the same couplings, quantum spins that all had one S would have mean-field and Curie–Weiss temperatures (S + 1)/S times as large as these classical ones. But the model's moments differ in size, and if the real spins do too, no such factor holds."]}, "run_times": {"this_property": ["r²SCAN+U+rVV10 single point, 21 runs (spin-polarised): from 11 s (32 atoms, 12 k-points) to 97 s (32 atoms, 18 k-points) on 16 vCPUs (Intel Xeon), summing to 14 min.", "r²SCAN+U+rVV10 single point, 3 runs (16 atoms, 24 k-points, spin-polarised): 38 to 90 s each on 4 vCPUs (Intel Xeon), summing to 3.0 min.", "UppASD, classical Heisenberg Monte Carlo temperature scan with the model's ground state (8 spins and 68 couplings per cell, supercells of some thousands of spins): 29 s on 16 vCPUs (AMD EPYC).", "Together these used 4.0 vCPU-hours."]}}